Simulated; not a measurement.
{"material": "amorphous In₇₁Ga₁₆Mg₁₃ oxide", "nominal_atomic_percent": {"Ga": 6.57, "In": 29.16, "Mg": 5.34, "O": 58.93}, "how_its_cells_were_made": "The learned potential PET-MAD-S 1.6 cooled 6 melts of about 101 atoms (starting temperature 3000 to 4000 K) at 69 to 230 K/ps, with its pressure corrected to DFT's, to 45% of their starting temperature, and then to 300 K in a few ps. VASP, in r²SCAN+rVV10 without spin, then relaxed each glass's atoms and volume at 0 K. Springs kept the hot anions from pairing. So fast a quench leaves more disorder than a real glass has, and the composition may really crystallise or unmix.", "cells": 6, "density": {"method": "The volume that VASP's r²SCAN+rVV10 gave after the learned potential's quench.", "known_error": "It was 4% from the measured density (root mean square) in 45 oxide glasses and dense films.", "g_per_cm3": 6.34}, "thermal_conductivity": {"method": "Calculated by the harmonic theory of Allen and Feldman, in r²SCAN+rVV10 without spin, by our plane-wave PAW DFT code. That relaxed each cell's atoms again at its volume, to 0.003 eV/Å, and found its force constants by perturbation theory, at 500 eV and Γ. They were interpolated to 4×4×4 wavevectors, with the long-ranged forces of the Born charges. A mode's diffusivity sums its couplings to the others by the heat flux, and we gave that sum's delta function a Gaussian's standard deviation of 1 to 1.1 meV, which is four spacings of the lower half of the modes. The modes have Bose–Einstein statistics, and the structure is frozen at every temperature. Anharmonicity, the long free paths of sound waves, any electrons' heat and a film's interfaces are left out.", "known_error": "It usually reads low, and it failed its check on films. For about 55 bulk oxide glasses at room temperature, it gave a median 0.8 of the measured value, and 0.65 to 1.1 for eight in ten. About a quarter of those were measured as diffusivities, which we multiplied by our own heat capacities. For 19 oxide and nitride films the median was 0.8 too, but that range was 0.5 to 1.6, and it predicted the changes between one laboratory's films no better than assuming none. In–Zn and In–Ga–Zn oxides read 0.45 to 0.75, and no oxide of Hf or Zr could be checked. Other temperatures are nearly unchecked, and the cold values can be much lower still, as Si₃N₄'s was at 100 K.", "numerical_tests": "In tests on three to fourteen oxide cells each, other k-points, a higher cutoff or HSE06 moved the value at 300 K by under 2%. Twice the atoms moved Al₂O₃'s by 2%, and SiO₂'s by −1 ± 8%. VASP's force constants, with our own sum, agreed within 3% in two cells.", "at_300_k_w_per_m_k": 0.795, "its_standard_error_over_the_cells": 0.01, "by_cell_at_300_k_w_per_m_k": {"1": 0.795, "2": 0.767, "3": 0.835, "4": 0.817, "5": 0.793, "6": 0.76}, "thermal_diffusivity_at_300_k_mm2_per_s": 0.313, "by_temperature_w_per_m_k": {"100 K": 0.437, "150 K": 0.58, "200 K": 0.68, "250 K": 0.748, "300 K": 0.795, "400 K": 0.85, "500 K": 0.88, "600 K": 0.897}}, "minimum_thermal_conductivity": {"method": "Cahill and Pohl's formula, for comparison, with the speeds of sound from Voigt's averages of VASP's r²SCAN+rVV10 elastic constants. For those a learned potential proposed how the ions follow a strain.", "known_error": "For about 75 oxides and nitrides, the value at 300 K was a median 1.0 times the measured one, and 0.7 to 1.6 for eight in ten. Such cells' Young's moduli average about a fifth under the measured ones, so the speeds are probably a tenth low.", "longitudinal_and_transverse_speeds_km_per_s": [5.07, 2.56], "at_300_k_w_per_m_k": 0.93, "at_high_temperature_w_per_m_k": 1.0}, "thermodynamics": {"method": "Our harmonic sums over the same r²SCAN+rVV10 modes of our DFT code, at constant volume.", "known_error": "They weren't checked against measurements. They leave out anharmonicity, expansion, the glass transition and the configurational entropy.", "heat_capacity_j_per_g_k": {"100 K": 0.175, "150 K": 0.258, "200 K": 0.322, "250 K": 0.368, "300 K": 0.401, "400 K": 0.442, "500 K": 0.464, "600 K": 0.477}, "vibrational_entropy_at_300_k_j_per_k_and_mole_of_atoms": 21.4, "zero_point_energy_mev_per_atom": 62.5}, "vibrations": {"method": "Our sums over the same harmonic r²SCAN+rVV10 modes and Allen–Feldman diffusivities of our DFT code, with the cells pooled. A participation ratio is 1 where all atoms share a mode's energy equally.", "known_error": "They weren't checked against measurements. In four cells of various glasses, VASP's wavenumbers agreed within about 5 cm⁻¹ (root mean square). So small a cell describes the lowest band poorly, and overstates a localised mode's participation ratio.", "columns": ["per cent of the modes", "their mean diffusivity in mm²/s", "per cent of the conductivity at 300 K", "their mean participation ratio at Γ", "per cent of the infrared intensity at Γ, by the Born charges of every cell"], "by_wavenumber_per_cm": {"0 to 50": [1.9, 0.853, 6.4, 0.16, 0.4], "50 to 100": [8.7, 0.488, 17.0, 0.26, 1.1], "100 to 150": [11.4, 0.413, 18.7, 0.3, 2.2], "150 to 200": [9.8, 0.354, 13.4, 0.35, 4.4], "200 to 250": [8.2, 0.258, 7.9, 0.36, 6.1], "250 to 300": [7.3, 0.208, 5.3, 0.32, 8.3], "300 to 350": [7.4, 0.226, 5.6, 0.32, 11.8], "350 to 400": [7.8, 0.262, 6.4, 0.3, 15.6], "400 to 450": [6.9, 0.269, 5.4, 0.3, 15.0], "450 to 500": [6.7, 0.259, 4.7, 0.28, 12.9], "500 to 550": [6.6, 0.231, 3.8, 0.27, 8.1], "550 to 600": [6.0, 0.207, 2.8, 0.23, 4.9], "600 to 650": [5.2, 0.159, 1.7, 0.16, 4.1], "650 to 700": [3.4, 0.106, 0.7, 0.1, 2.7], "700 to 750": [2.0, 0.049, 0.2, 0.05, 1.7], "750 to 800": [0.6, 0.029, 0.0, 0.02, 0.5], "800 to 850": [0.1, 0.009, 0.0, 0.01, 0.1]}}, "dielectric_response": {"method": "Perturbation theory in r²SCAN+rVV10 by our DFT code, on a shifted 2×2×2 mesh, with the ions' part from the harmonic modes at Γ. One soft mode can dominate that part in a cell, so these are medians over every cell.", "known_error": "These weren't themselves checked against measurements. In 356 oxide cells both constants were a median 2% above those of a method in VASP, whose static constant erred by about 25% against measured oxides. That one was 1.6 to 1.8 times too high for five of nine films with much La or Zr, and only 0.4 to 0.6 of the four highest measured constants, those of Nb₂O₅, SrTa₂O₆, LaLuO₃ and a bismuth borate.", "electronic_dielectric_constant": 4.28, "static_dielectric_constant": 15.8, "mean_born_charges_e": {"Ga": 2.94, "In": 3.23, "Mg": 2.12, "O": -2.12}}, "notes_on_the_results": {"remarks": ["4 of the 6 melts showed Bragg peaks at first, and ended amorphous only when cooled again, faster."]}, "run_times": ["r²SCAN+rVV10 relaxation, perturbation theory with a field and Allen–Feldman sums in our DFT code, 6 runs (100 to 102 atoms): 615 to 700 s each on 16 vCPUs (AMD EPYC)."]}